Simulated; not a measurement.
{"formula": "Gd2TeS2", "space_group": "P-3m1", "property": "refractive index and optical absorption", "method": {"name": "r²SCAN+rVV10 by independent particles, moved to HSE06's gap, without excitons, local fields, phonons or spin–orbit coupling", "program": "dft", "known_error": "We have no test on magnets, and in our tests on 54 other crystals with direct gaps over 1.2 eV, it missed the refractive index measured below the gap by 3% on average."}, "notes": ["In a magnet one shift for all transitions is crude, and those within an ion's own shell, which colour many such crystals, are missing. If p, d or f levels of Te form a band edge, spin–orbit coupling mixes them, which can brighten a weak or forbidden transition, though not one that parity forbids, and can shrink the spread between polarisations. r²SCAN+rVV10 misplaces the f levels of Gd, so the transitions from or to them are unreliable.", "Spin–orbit coupling, which is left out, narrows the band gap by an estimated 0.10 eV, and may move the onsets by as much.", "The onsets share the error of HSE06's gap. In our tests on 150 semiconductors to which it gave 1 to 4 eV, HSE06 missed the measured gap by 0.3 eV on average, and was up to about 1 eV too narrow in ionic ones.", "The remaining notes are on the crystal's structure and ground state.", "The gap in r²SCAN+rVV10 is typically 20 to 30% too narrow, by our tests.", "With spin–orbit coupling a gap in r²SCAN+rVV10 is usually too narrow, so it needn't be nearer the real one than the gap without.", "r²SCAN+rVV10 can choose the wrong magnetic order, or give one to a crystal that really has none."], "caution": "Some of these results are doubtful; see the notes after them.", "values": {"refractive_index_at_long_wavelengths": 2.66, "electronic_permittivity": 7.08, "refractive_index_at_589_nm": 2.89, "refractive_index_at_589_nm_by_polarisation": {"across c": 2.91, "along c": 2.86}, "birefringence_at_long_wavelengths": 0.03, "birefringence_at_589_nm": 0.05, "abbe_number": null, "onset_of_direct_absorption_at_1_per_μm_eV": 2.76, "onset_above_band_gap_eV": 0.33, "onset_of_direct_absorption_at_10_per_μm_eV": 3.09, "direct_absorption_at_589_nm_per_μm": 0, "efficiency_of_an_ideal_solar_cell_0.5_μm_thick_by_direct_absorption_percent": 7.0}, "structure": {"cell": {"a": 4.51, "c": 7.633}, "sites": [["Gd", "2d", "1/3", "2/3", 0.2673], ["Te", "1a", 0, 0, 0], ["S", "2d", "1/3", "2/3", 0.6347]], "relaxed_in": "r²SCAN+rVV10", "starting_structure": "a calculated one from the Open Quantum Materials Database"}, "ground_state": {"method": "r²SCAN+rVV10", "program": "dft", "energy_above_hull_meV_per_atom": 2, "magnetic_order": "antiferromagnetic"}, "notes_on_the_results": {"notes": ["Every transition is moved up by 0.54 eV, which makes the least direct gap 2.57 eV, as in HSE06. The band gap in HSE06 is 2.43 eV, and without phonons nothing is absorbed between the two.", "The transition across r²SCAN+rVV10's least direct gap is forbidden or nearly so: its Kane energy 2|p|²/m is under 0.01 eV. The first transition at that point whose mean Kane energy is 1 eV or more lies 0.49 eV higher.", "Some polarisation reaches 1 per μm at 2.73 eV, and at 2.87 eV all of them do, a spread of 0.14 eV. By axis, it is first reached at 2.74 eV across c and 2.87 eV along c.", "Up to 10 eV, the mean ε₂, smoothed by 0.1 eV, has peaks of 8.5 at 4.3 eV and 12 at 5.7 eV.", "The mean index rises by 0.2360 from 656 to 486 nm, for an Abbe number of 8.0, which doesn't count, since the crystal absorbs at or near those wavelengths.", "Sunlight (AM1.5G) offers 7.0 mA/cm² above the band gap of 2.43 eV, of which a film 500 nm thick on a mirror, with no reflection at its front, absorbs 3.6 by direct transitions. With only the radiative loss of a perfect absorber with that gap, a film's efficiency would be 7.0%.", "The order of its spins splits polarisations that the given structure makes alike, so the spread of the onsets is unsure, and the birefringence may owe something to that order."]}, "run_times": {"this_property": ["HSE06 single point with band energies (10 atoms, 45 k-points, bands at 8 k-points, spin-polarised): 39 s on 16 vCPUs (AMD EPYC).", "r²SCAN+rVV10 single point with independent-particle optics (10 atoms, 160 k-points, 161 bands, k·p interpolation between the k-points, spin-polarised): 74 s on 16 vCPUs (AMD EPYC).", "r²SCAN+rVV10 single point with independent-particle optics (10 atoms, 160 k-points, 1 k-point for the optics, 67 empty bands, spin-polarised): 38 s on 16 vCPUs (AMD EPYC).", "Together these used 40 vCPU-minutes."]}}